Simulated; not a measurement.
{"formula": "Ba2In2Se5", "space_group": "Pbca", "property": "band gap", "method": {"name": "HSE06, without phonons or spin–orbit coupling, but for the values that name the coupling", "program": "dft", "known_error": "In our tests on 150 semiconductors to which it gave 1 to 4 eV, HSE06 missed the measured gap by 0.3 eV on average, and was up to about 1 eV too narrow in ionic ones."}, "notes": ["In our tests on 16 gaps under 4 eV, HSE06 with the coupling was 0.2 eV narrower than measured on average, and it can be 1 eV narrower in an ionic crystal."], "values": {"band_gap_eV": 2.36, "gap_type": "direct", "valence_top_at": "Γ", "conduction_bottom_at": "Γ", "least_direct_gap_eV": 2.36, "band_gap_with_spin_orbit_eV": 2.29}, "structure": {"cell": {"a": 12.254, "b": 13.684, "c": 13.19}, "sites": [["Ba", "8c", 0.0053, 0.1916, 0.0306], ["Ba", "8c", 0.2495, 0.6902, 0.7452], ["In", "8c", 0.0604, 0.5512, 0.1942], ["In", "8c", 0.2285, 0.0272, 0.465], ["Se", "8c", 0.002, 0.7268, 0.2162], ["Se", "8c", 0.0676, 0.5743, 0.8935], ["Se", "8c", 0.0888, 0.0262, 0.8758], ["Se", "8c", 0.2326, 0.0434, 0.146], ["Se", "8c", 0.2419, 0.212, 0.4879]], "relaxed_in": "r²SCAN+rVV10", "starting_structure": "a measured one from the Crystallography Open Database"}, "ground_state": {"method": "r²SCAN+rVV10", "program": "dft", "energy_above_hull_meV_per_atom": 0, "band_gap_eV": 1.91, "magnetic_order": "none"}, "notes_on_the_results": {"notes": ["The gap with spin–orbit coupling is HSE06's, less the 0.07 eV that the coupling takes from the gap in r²SCAN on this structure."]}, "run_times": {"this_property": ["HSE06 single point (72 atoms, 2 k-points): 36 s on 32 vCPUs (AMD EPYC).", "r²SCAN single point, 2 runs (72 atoms): 97 s (4 k-points) and 2.6 min (3×3×3 k-mesh) on 4 vCPUs.", "r²SCAN single point with band energies (72 atoms, 4 k-points, bands at 42 k-points): 2.0 min on 16 vCPUs (AMD EPYC).", "r²SCAN single point with band energies (72 atoms, 4 k-points, bands at 5 k-points): 4 s on one H100 GPU.", "r²SCAN+SOC single point with band energies (72 atoms, 4 k-points, with a search for the band edges over many further k-points): 5.2 min on 16 vCPUs (AMD EPYC).", "Together these used 2.5 vCPU-hours and 4 s of an H100.", "Of these, the runs added for a study of the band edges with spin–orbit coupling (methods run: r²SCAN, r²SCAN+SOC) used 2.2 vCPU-hours and 4 s of an H100.", "A calculation may also rest on runs that weren't added for it."]}}